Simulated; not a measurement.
{"formula": "ScNiCuSi2", "space_group": "I-4m2", "property": "surface energy and work function", "of": {"face": "(1 0 3)", "terminations": ["Ni, with Si at 0.25 Å beneath it as cut", "Cu, with Si at 0.25 Å beneath it as cut"]}, "method": {"name": "r²SCAN on a slab", "program": "dft", "known_error": "In our r²SCAN tests, work functions were 0.2 eV too low on average and up to 0.7 (37 faces of 16 crystals), and five elements' mean surface energies within 21% of measurement; compounds' are untested."}, "notes": ["The slab has no spin, so any moment that Ni would take up at the face is left out.", "The surface stress is rough: in our test on one face of a metal, it went from 0.8 to 1.9 N/m with the mesh and the thickness.", "The cut breaks 14.1 Sc–Si (2.91 Å), 10.6 Sc–Cu (3.10 Å), 10.6 Sc–Ni (3.10 Å), 7.0 Ni–Cu (2.68 Å), 3.5 Cu–Si (2.30 Å), 3.5 Ni–Si (2.30 Å) and 3.5 Si–Si (2.30 Å) bonds per nm², for the two new faces together.", "The slab's two sides differ, so its energy and stress are their means, and any pair of numbers is in the order of the terminations.", "The slab is bare and stoichiometric. A learned potential (PET-OMat) chose its cut and starting positions, from which r²SCAN relaxed it, with its middle held. A reconstruction may have been missed, and no other thickness was tried."], "values": {"mean_surface_energy_J_per_m2": 1.58, "work_function_eV": [4.55, 4.32], "mean_tensile_surface_stress_averaged_over_directions_N_per_m": 0.7, "outer_atoms_move_out_from_slab_middle_A": [{"Ni": -0.35}, {"Cu": -0.25}]}, "structure": {"cell": {"a": 3.789, "c": 9.799}, "sites": [["Sc", "2a", 0, 0, 0], ["Ni", "2c", 0, 0.5, 0.25], ["Cu", "2d", 0, 0.5, 0.75], ["Si", "4e", 0, 0, 0.3829]], "relaxed_in": "r²SCAN", "starting_structure": "a calculated one from the Alexandria database", "slab": {"atoms": 30, "thickness_A": 14.8, "surface_cell": {"a": 3.79, "b": 7.74, "gamma": 104.2}}}, "ground_state": {"method": "r²SCAN", "program": "dft", "energy_above_hull_meV_per_atom": 3, "magnetic_order": "none"}, "run_times": {"this_property": ["The learned potential PET-OMat, first guess at the structure, which DFT may not use (5 atoms): 6 s on 4 vCPUs (Intel Xeon).", "The learned potential PET-OMat, screening and relaxations of candidate slabs, 3 runs (at most 112 atoms): from 25 s (1 face) to 2.7 min (13 faces) on 16 vCPUs (AMD EPYC), summing to 3.6 min.", "r²SCAN relaxation in a fixed cell, 6 runs (cell with vacuum): from 18 s (15 atoms, 100 k-points, 4 steps) to 2.5 min (40 atoms, 40 k-points, 5 steps) on 16 vCPUs (Intel Xeon), summing to 6.2 min.", "r²SCAN single point, 9 runs: from 26 s (10 atoms, 1,694 k-points) to 1.9 min (30 atoms, 105 k-points, cell with vacuum) on 16 vCPUs (Intel Xeon), summing to 10 min.", "r²SCAN single point, 3 runs (5 atoms): from 97 s (4,275 k-points) to 2.0 min (2,835 k-points) on 4 vCPUs (Intel Xeon), summing to 5.2 min.", "Together these used 5.7 vCPU-hours.", "These runs were for 6 cuts of its faces together."]}}